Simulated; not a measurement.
{"formula": "YbMn2Si2", "space_group": "I4/mmm", "property": "pair of antisites", "of": {"defect": "Mn and Si on each other's sites", "charge": 0}, "method": {"name": "r²SCAN supercell, relaxed in a fixed cell", "program": "dft", "known_error": "It wasn't checked against measurement; in our tests larger cells changed it by up to 0.52 eV, and may change it by more where the two atoms aren't neighbours or leave their sites."}, "notes": ["Two nearby atoms of unlike elements, from among Mn, Si and Yb, were exchanged in an antiferromagnetic supercell of 60 atoms that repeats every 10.4 Å, and all atoms were relaxed in the fixed cell.", "The values leave out spin–orbit coupling.", "The remaining notes are on the crystal's structure and ground state.", "r²SCAN binds trivalent Yb too weakly, by about 0.6 eV for each Yb atom beyond its usual error, and divalent YbCl₂ by 0.4, in our tests against measurement. It also puts Yb's filled 4f levels too high, which narrows the gap of a compound of divalent Yb or closes it.", "r²SCAN can give a metal moments that are too large, or that the real one lacks, and can choose the wrong order.", "r²SCAN's large moments on Mn made several metals' volumes over 5% too large in our tests."], "caution": "The crystal's structure or ground state is in some doubt; see the notes after the results.", "values": {"energy_to_exchange_two_nearby_atoms_eV": 2.44}, "structure": {"cell": {"a": 4.003, "c": 10.434}, "sites": [["Yb", "2a", 0, 0, 0], ["Mn", "4d", 0, 0.5, 0.25], ["Si", "4e", 0, 0, 0.3857]], "relaxed_in": "r²SCAN", "starting_structure": "a calculated one from the Materials Project"}, "ground_state": {"method": "r²SCAN", "program": "dft", "energy_above_hull_meV_per_atom": 0, "magnetic_order": "antiferromagnetic"}, "notes_on_the_results": {"notes": ["The cheapest pair that stays exchanged is Mn–Si (2.45 Å), whose exchange takes 2.44 eV.", "The mean distance to the atoms that were nearest to each site goes from 2.45 to 2.45 Å with Si on Mn's site (3 Si and 1 Mn) and from 2.44 to 2.44 Å with Mn on Si's site (2 Si and 3 Mn, which end at 2.40 to 2.59 Å).", "The exchanged atoms' moments: Mn +3.3 μB, against +3.3 on its own site. Each is counted in a sphere whose size follows the atom's shortest bond, so part of a change can come from that. It has a net moment of 1.25 μB.", "A learned potential (PET-OMat) gave DFT its first guesses, and found no other low minimum by pushing the atoms around this pair, leaving aside any in which it goes back. Also relaxed: Si–Yb (4.02 Å), 5.34 eV higher. Si–Yb (3.07 Å) doesn't count, since on relaxing one of the two atoms goes back to its own site. A further pair was relaxed only with that potential, which puts Mn–Yb (3.29 Å) higher, though it can misrank them.", "The remaining notes are on the crystal's structure and ground state.", "Spin–orbit coupling takes the ground state's density of states at the Fermi level from 0.56 to 0.90 per eV per atom. So large a change may come from a sharp peak, and is then unreliable."]}, "run_times": {"this_property": ["The learned potential PET-OMat, relaxations of a supercell with an antisite pair, 2 runs (60 atoms): 29 s (3 defect positions) and 64 s (1 defect position) on 16 vCPUs.", "r²SCAN relaxation in a fixed cell, 5 runs (60 atoms, 16 k-points, spin-polarised): from 82 s (4 steps) to 11 min (17 steps) on 16 vCPUs, summing to 19 min.", "r²SCAN single point, 7 runs (60 atoms, spin-polarised): from 60 s (16 k-points) to 32 min (144 k-points) on 16 vCPUs, summing to 46 min.", "r²SCAN single point, 2 runs (5 atoms, spin-polarised): 7 s (192 k-points) and 16 s (1,728 k-points) on 4 vCPUs (AMD EPYC).", "Together these used 18 vCPU-hours.", "Its runs, timed or not, include those on the perfect crystal."]}}